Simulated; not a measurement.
{"step": "cyclo[C(CH3)N(CH3)SiHN(CH3)]* → SiHN(C(CH3)(NCH3))(CH3)*", "face": "Ir(111)", "about": "Part of a network of reactions for the thermal atomic layer deposition of Ir on itself. The slab was cut from the crystal at rev-vdW-DF2's lattice (a = 3.859 Å), and is 11.1 Å thick, with its lowest 67% of atoms held. In rev-vdW-DF2's tests of this slab with Cl, CO and an adatom, a finer k-mesh than the energies' moved an energy of adsorption by up to 0.02 eV (1.0%), a wider cell (where the site was the same) by 0.05 eV (2.3%), and more held layers by 0.06 eV (2.9%), where the percentages are of those energies' mean size.", "method": "Plane-wave PAW DFT in our DFT code. rev-vdW-DF2 made the structures and vibrations, from starts that learned potentials proposed, and r²SCAN+rVV10, optB88-vdW and RPBE are single points on those structures. optB88-vdW is close kin to rev-vdW-DF2, so their agreement shows little, and RPBE has no dispersion, so it binds large fragments too weakly. A star marks what is adsorbed. Each fragment is alone in its cell on a clean face, where a film that grows is crowded and rough. Energies are electronic, with no zero-point energy unless they say so. The slab is Ir96, with its lowest 64 atoms held, in a cell of 1.03 nm² by 30 Å, with a dipole correction. Its k-mesh is 2×2 shifted for structures and 3×3 shifted for energies, which are extrapolated from a Gaussian smearing of 0.2 eV. Each energy had a search for lower electronic states. rev-vdW-DF2's also tested for a magnet, and the other methods have spin only where it found one. Wavenumbers are with the slab held still, so by the reduced mass the stretch of a bond to one of its atoms is too low, by up to about half where that atom is much the lighter. Reactants and products are each at their lowest found, and apart, from runs that aren't among those timed here. Atoms count as bonded within 1.22 times the sum of their covalent radii plus 0.1 Å, and hollows of different stacking aren't told apart.", "search": "The learned potential PET-MAD began 18 scans and 40 guesses with the bonds half made, and refined the lowest, which it also tried at 24 other places. Another learned potential climbed from 32 copies of the lowest tops. DFT tried 2 of the lowest paths, and a lower one may exist. Moves between sites and conformers are taken to be faster than the step. One calculator jumped between all these structures, which is the likely cause of any warning on its trajectory's energy.", "known_errors": ["Against 15 barriers of small molecules on Ru, Rh, Ir and NiAl, derived from measurements (three are those of functionals that match molecular beams, one of them RPBE), the mean absolute error was 0.41 eV (46% of the mean size) in rev-vdW-DF2, 0.50 (55%) in r²SCAN+rVV10, 0.35 (39%) in optB88-vdW and 0.16 (18%) in RPBE. On average rev-vdW-DF2 put the 7 from the gas 0.56 eV (77%) too low, the 5 splittings on the surface 0.29 eV (31%) too low and the 3 recombinations 0.28 eV (22%) too high. In rev-vdW-DF2, 29 differences between them of over 0.2 eV (0.87 on average) were 58% off, and 86% had the right sign. So rev-vdW-DF2 missed our pass mark (0.2 eV and 25%, with differences under 50% off and 85% right in sign). RPBE met it. Trends between faces are barely tested. No measured case had a halogen, a precursor or a large ligand, or was on Mo or a silicide.", "A random 162 steps were searched again on PET-MAD alone, about three times as hard and from another seed. In rev-vdW-DF2 its top was over 0.1 eV lower (about 14% of a typical barrier) in 24, and that much higher in 11. Only 10 of the lower ones were converged saddles that lead to the products, and those were at most 0.5 eV lower.", "As a test of the program alone, VASP made r²SCAN+rVV10 single points on the same structures for 1099 steps of smaller fragments without spin. Its barriers differed from our DFT code's by a mean 0.004 eV (0.6% of their mean size), and by at most 0.03."], "outcome": "The top is a saddle that was converged on DFT's forces, with a negative curvature along its mode. DFT relaxations from its two sides gave the structures before and after it. Those could stop at 0.05 eV/Å, so either may be a shelf and no true minimum.", "top_above_the_reactants_eV": {"rev-vdW-DF2": 0.82, "r²SCAN+rVV10": 0.88, "optB88-vdW": 0.86, "RPBE": 0.81, "range": "0.07 eV, 8% of their mean size (0.06 eV without RPBE)"}, "reaction_energy_eV": {"rev-vdW-DF2": 0.09, "r²SCAN+rVV10": 0.04, "optB88-vdW": 0.06, "RPBE": -0.13, "range": "0.22 eV, of values near zero (0.05 eV without RPBE)", "signs": "differ, but only by RPBE's"}, "rates": {"about": "By transition-state theory, at kT/h over the highest in free energy of the top and the two sides, with no tunnelling, diffusion or count of equivalent paths. Where two fragments meet, a constant is per site, and is to be multiplied by both coverages. The adsorbate's atoms vibrate harmonically on a rigid slab, with imaginary modes and those under 50 cm⁻¹ raised to that, which understates the entropy of what is loosely bound.", "°C": [200, 300, 400], "forward": {"rev-vdW-DF2_zero_point_change_to_the_top_eV": -0.05, "rev-vdW-DF2_prefactor_over_the_top_at_300_°C_per_s": "1.1e+13", "log10_rate_constant_per_s": {"rev-vdW-DF2": [4.7, 6.2, 7.3], "r²SCAN+rVV10": [4.2, 5.8, 6.9], "optB88-vdW": [4.3, 5.9, 7.0], "RPBE": [4.8, 6.3, 7.4], "range": [0.6, 0.5, 0.5], "range_without_RPBE": [0.5, 0.4, 0.4]}}, "backward": {"rev-vdW-DF2_zero_point_change_to_the_top_eV": -0.06, "rev-vdW-DF2_prefactor_over_the_top_at_300_°C_per_s": "1.7e+12", "log10_rate_constant_per_s": {"rev-vdW-DF2": [4.9, 6.2, 7.2], "r²SCAN+rVV10": [3.9, 5.4, 6.5], "optB88-vdW": [4.3, 5.7, 6.7], "RPBE": [2.7, 4.4, 5.6], "range": [2.2, 1.8, 1.6], "range_without_RPBE": [1.0, 0.8, 0.7]}}}, "in_rev-vdW-DF2": {"apart": {"cyclo[C(CH3)N(CH3)SiHN(CH3)]*": "C to 1 Ir; N to 1 Ir (×2); Si to 3 Ir", "SiHN(C(CH3)(NCH3))(CH3)*": "N to 1 Ir (×2); Si to 3 Ir"}, "along_the_path": {"before": {"eV_against_the_top_on_the_structures_mesh": -0.78, "parting_N6–Si11_Å": 1.85, "bonded": "C to 1 Ir; N to 1 Ir (×2); Si to 3 Ir"}, "top": {"eV_against_the_top_on_the_structures_mesh": 0.0, "parting_N6–Si11_Å": 2.33, "bonded": "C to 1 Ir; N to 1 Ir (×2); Si to 3 Ir"}, "after": {"eV_against_the_top_on_the_structures_mesh": -0.4, "parting_N6–Si11_Å": 2.79, "bonded": "C to 1 Ir; N to 2 Ir; Si to 3 Ir; N to 1 Ir"}}, "at_the_top": {"bonds_to_the_slab_Å": {"C5–Ir(s)": [2.12], "N6–Ir(s)": [2.09], "Si11–Ir(s)": [2.3, 2.38, 2.77], "N13–Ir(s)": [2.16]}, "own_bonds_Å": {"C1–C5": 1.51, "C5–N6": 1.45, "N6–C7": 1.47, "N6–Si11": 2.33, "Si11–H12": 1.5, "C5–N13": 1.54, "Si11–N13": 1.85, "N13–C14": 1.47}, "bader_charge_e": 0.66, "bader_charges_e": {"C1": 0.03, "C5": 0.46, "N6": -1.01, "C7": 0.33, "Si11": 2.19, "N13": -1.24, "C14": 0.31}, "work_function_eV": {"clean": 5.75, "with_it": 4.24}, "d_band_centre_of_the_bonded_atoms_when_clean_eV": -2.13, "largest_move_of_a_slab_atom_Å": 0.19, "wavenumbers_cm-1": "293i 102 126 137 176 197 219 247 253 272 302 318 322 350 402 438 509 579 594 633 670 752 786 1007 1018 1065 1069 1083 1108 1122 1136 1196 1347 1383 1392 1412 1414 1425 1429 1435 1444 2086 2896 2914 2924 2965 2989 3007 3011 3014 3036", "structure_Å": "C1 0.00 0.00 3.15; H2 -0.31 -0.35 4.15; H3 -0.13 1.09 3.09; H4 1.07 -0.21 3.01; C5 -0.78 -0.68 2.05; N6 -0.62 -2.12 1.97; C7 -0.11 -2.93 3.08; H8 -0.71 -2.79 3.99; H9 -0.16 -3.99 2.78; H10 0.94 -2.68 3.29; Si11 -2.96 -2.20 1.90; H12 -3.05 -2.81 3.26; N13 -2.30 -0.48 2.11; C14 -2.85 0.46 3.10; H15 -2.47 1.48 2.90; H16 -3.94 0.48 2.99; H17 -2.58 0.15 4.12; Ir(s) -0.18 -0.15 0.08; Ir(s) -1.43 -2.67 0.12; Ir(s) -4.32 -2.56 0.09; Ir(s) -2.88 -0.13 0.06"}}, "run_times": ["a search for a fragment's poses with the learned potential PET-MAD (113 atoms): 1,233 s on 16 vCPUs (Intel Xeon).", "a search for a step's saddles with the learned potential PET-MAD (113 atoms): 1,096 s on 16 vCPUs (AMD EPYC).", "rev-vdW-DF2 search for a saddle and its ends in our DFT code, with the learned potential PET-MAD choosing the steps (113 atoms): 1,017 s on 16 vCPUs (AMD EPYC).", "rev-vdW-DF2 relaxation of a slab in our DFT code (96 atoms): 58 s on 16 vCPUs (AMD EPYC).", "rev-vdW-DF2 single point on a slab in our DFT code, with a search for lower electronic states, 3 runs (96 to 113 atoms): 37 to 633 s each on 16 vCPUs (AMD EPYC).", "r²SCAN+rVV10 single point on a slab in our DFT code, with a search for lower electronic states, 2 runs (96 to 113 atoms): 246 to 276 s each on 16 vCPUs (AMD EPYC).", "optB88-vdW single point on a slab in our DFT code, with a search for lower electronic states, 2 runs (96 to 113 atoms): 70 to 161 s each on 16 vCPUs (AMD EPYC, Intel Xeon).", "RPBE single point on a slab in our DFT code, with a search for lower electronic states, 2 runs (96 to 113 atoms): 52 to 93 s each on 16 vCPUs (AMD EPYC).", "searches for saddles and their ends with a learned potential, and not DFT (113 atoms): 13 s on one shared H100.", "rev-vdW-DF2 force constants of an adsorbate by finite differences in our DFT code, 3 runs (113 atoms): 1,095 to 1,438 s each on 16 vCPUs (AMD EPYC, Intel Xeon)."]}